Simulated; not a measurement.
{"formula": "KPb2Cl5", "space_group": "P2_1/c", "property": "a calculation that gave no result", "of": "the electronic and static permittivities, Born charges and optical vibrations at Γ", "method": {"name": "the dielectric response, starting from the crystal as relaxed in HSEsol", "program": "our DFT code", "in_general": "Perturbation theory gives the electronic permittivity and Born charges, without dispersion corrections. Where it can't take the ground state's functional, the crystal is relaxed in another. Harmonic vibrations give the ions' part. Against measurements, r²SCAN's electronic permittivity was typically 5% off (HSE06's 2%), at worst 31% high or 66% low, and the top frequency 3%. Across 120 crystals, r²SCAN's static permittivity was typically 4% off below 20, and 21% above. Our DFT code gives the electrons' response and force constants. A repeat uses VASP. Our own scripts take slopes where VASP gives only forces or Berry phases, impose symmetry and sum rules, find the modes, and apply Gonze and Lee's formulas."}, "notes": ["Its times may leave out other runs that it had begun."], "structure": {"cell": {"a": 8.771, "b": 7.875, "c": 12.449, "beta": 89.98}, "sites": [["K", "4e", 0.0094, 0.0453, 0.3288], ["Pb", "4e", 0.246, 0.5671, 0.4942], ["Pb", "4e", 0.5083, 0.005, 0.3243], ["Cl", "4e", 0.0403, 0.1735, 0.0856], ["Cl", "4e", 0.267, 0.6912, 0.72], ["Cl", "4e", 0.2721, 0.1557, 0.8131], ["Cl", "4e", 0.2776, 0.542, 0.9982], ["Cl", "4e", 0.4573, 0.1646, 0.1005]], "relaxed_in": "HSEsol", "starting_structure": "a measured one from the Crystallography Open Database"}, "notes_on_the_results": {"notes": ["It was stopped before it finished."]}, "run_times": {"this_calculation": ["Our DFT code, HSEsol DFPT Γ-point phonons with their ground state, unfinished (32 atoms, 8 k-points): 6.9 h on 16 vCPUs (AMD EPYC)."]}}